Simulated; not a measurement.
{"formula": "Hf3Co4Zn", "space_group": "R-3m", "property": "Bader charges", "method": {"name": "r²SCAN, with Bader's analysis of the density", "program": "our DFT code", "known_error": "In our tests on over 100 crystals, our DFT code's and VASP's mean charges of an element differed by 0.01 e in the median, and by about 0.3 e at most, in perchlorates, where our DFT code's match a calculation with all the electrons."}, "notes": ["Sites are numbered by element in the order of the structure's list, and are given only where an element's atoms differ by 0.05 e or more.", "A Bader charge is not an oxidation state: in a salt it's usually smaller, and in an alloy it also counts how the atoms share the space.", "Our own script averages the atoms' charges, and gives any maximum of the density on a bond between two like atoms of a non-metal or metalloid to those atoms.", "Electrons between the atoms, as in an electride, count as an atom's unless the density has a maximum there.", "The values leave out spin–orbit coupling.", "The remaining notes are on the crystal's structure and ground state.", "r²SCAN puts the magnetic metals Cr, Fe and Co too low in energy beside many of their compounds, so one that has been made can seem unstable, most of all where that element is among its competing phases.", "r²SCAN can give a metal moments that are too large, or that the real one lacks, and can choose the wrong order."], "values": {"mean_charges_e": {"Hf": 1.44, "Co": -1.07, "Zn": -0.05}, "charges_of_unlike_sites_e": {"Hf1": 1.4, "Hf2": 1.46, "Co1": -1.04, "Co2": -1.09}, "mean_basin_volumes_Å3": {"Hf": 13.3, "Co": 15.9, "Zn": 13.4}}, "structure": {"cell": {"a": 4.349, "c": 21.427}, "sites": [["Hf", "3a", 0, 0, 0], ["Hf", "6c", 0, 0, 0.2432], ["Co", "6c", 0, 0, 0.1225], ["Co", "6c", 0, 0, 0.3739], ["Zn", "3b", 0, 0, 0.5]], "relaxed_in": "r²SCAN", "starting_structure": "a calculated one from the Alexandria database"}, "ground_state": {"method": "r²SCAN", "program": "our DFT code", "energy_above_hull_meV_per_atom": 6, "magnetic_order": "ferromagnetic"}, "run_times": {"this_property": ["Our DFT code, r²SCAN single point with Bader charges (8 atoms, 864 k-points, spin-polarised): 49 s on 16 vCPUs (AMD EPYC)."]}}